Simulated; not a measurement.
{"formula": "NdCo3Ga2", "space_group": "P6/mmm", "property": "orbital make-up of the electronic states", "method": {"name": "r²SCAN, with Löwdin's projections of the states", "program": "our DFT code", "known_error": "In our tests on 61 crystals, our DFT code and VASP agreed within 0.05 eV on a centre and 1 point on a share nine times in ten, but another choice of orbitals often changes a share by 10 to 60% of itself, and typically moves a centre by 0.1 eV, or by 0.3 for an early metal's d and 0.7 for a metal's p."}, "notes": ["Our DFT code projects the states on free atoms' orbitals, made orthogonal by Löwdin's method, and our own script averages over energy, so counts and shares are approximate.", "A shell's centre is the mean energy of the middle 80% of its filled states, over all its element's atoms, and its marks are the means around their 10% and 90% points. Its count includes its share of the bonds, so a formally empty shell has one too.", "Energies are from the Fermi level, and states are counted down to −12 eV, or −17 for Nd 5d, Ga 4s and Ga 4p. A shell may have gaps between its marks, so its centre is a mean and needn't be a level. Weight in a distant band can pull a mark far out, and the centre too.", "Densities of states are of both spins, and are converged to about 5%, except beside narrow peaks and in dips. Those at the Fermi level are averaged over about 0.1 eV, so beside a steep edge they take in its tail.", "The rest of the states lies in shells that aren't named, such as most elements' outer s, or in no orbital, as between the atoms. Most metals' empty p shells aren't projected on, so their neighbours' counts and shares take in part of that weight.", "The d shell of Nd is wide enough to take in part of the neighbours' states, so its weight in the filled states and at the Fermi level can be too high.", "The remaining notes are on the crystal's structure and ground state.", "Nd is calculated as trivalent, with its 4f electrons held in the core, so their moment and levels are left out. Its PAW file is pslibrary's, regenerated with an added f projector that was set by agreement with VASP.", "r²SCAN puts the magnetic metals Cr, Fe and Co too low in energy beside many of their compounds, so one that has been made can seem unstable, most of all where that element is among its competing phases.", "r²SCAN can give a metal moments that are too large, or that the real one lacks, and can choose the wrong order."], "caution": "The crystal's structure or ground state is in some doubt; see the notes after the results.", "structure": {"cell": {"a": 8.914, "c": 4.014}, "sites": [["Nd", "1a", 0, 0, 0], ["Nd", "2d", "1/3", "2/3", 0.5], ["Co", "3f", 0.5, 0, 0], ["Co", "6l", 0.1836, 0.3672, 0], ["Ga", "6k", 0.3064, 0, 0.5]], "relaxed_in": "r²SCAN", "starting_structure": "a calculated one from the Materials Project"}, "values": {"filled_shells": {"Nd 5d": {"electrons_per_atom": 2.4, "centre_eV": -2.74, "lower_mark_eV": -6.8, "upper_mark_eV": -0.6}, "Co 3d": {"electrons_per_atom": 7.8, "centre_eV": -2.31, "lower_mark_eV": -4.0, "upper_mark_eV": -0.8}, "Ga 4s": {"electrons_per_atom": 1.1, "centre_eV": -7.24, "lower_mark_eV": -9.4, "upper_mark_eV": -3.0}, "Ga 4p": {"electrons_per_atom": 2.4, "centre_eV": -3.47, "lower_mark_eV": -7.0, "upper_mark_eV": -0.9}}, "states_at_the_fermi_level_per_eV_per_atom": 0.62, "mean_states_per_eV_per_atom_in_ranges_from_the_fermi_level": {"−1.5 to 0 eV": 0.84, "−0.3 to 0 eV": 0.57, "0 to 0.3 eV": 0.71, "0 to 1.5 eV": 0.74}, "shares_at_the_fermi_level_percent": {"Co 3d": 65, "Ga 4p": 15, "Nd 5d": 10, "Ga 4s": 1, "the rest": 9}, "states_at_the_fermi_level_per_eV_per_atom_of_its_element": {"Nd 5d": 0.39, "Co 3d": 0.81, "Ga 4s": 0.022, "Ga 4p": 0.27}}, "ground_state": {"method": "r²SCAN", "program": "our DFT code", "energy_above_hull_meV_per_atom": 145, "magnetic_order_without_4f_moments": "antiferromagnetic"}, "notes_on_the_results": {"notes": ["Within 1.5 eV of the Fermi level the density of states, per eV and atom and averaged over about 0.1 eV, is highest (1.12) at −1.00 eV. Within 1.5 eV of the Fermi level it is lowest (0.45) at +1.40 eV.", "The remaining notes are on the crystal's structure and ground state.", "Another structure of this formula, one from the Materials Project in space group P6/mmm too but with its atoms arranged differently, lies 27 meV per atom below the crystal."]}, "run_times": {"this_property": ["Our DFT code, r²SCAN single point with density of states (36 atoms, 5×5×5 k-mesh, 648-point k-mesh for the density of states, spin-polarised): 2.8 min on 16 vCPUs (AMD EPYC)."]}}